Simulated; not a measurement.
{"series": "Fe on B's site in BAs, at each charge, as a scatterer of heat", "what_changes": "the charge", "about": "These values are gathered from the members' own records, and the series may have further members that aren't given here. A pair of members is compared in the methods that have both. The methods disagree on it if two put it in opposite orders, each by more than any stated margin, and it's otherwise too close to tell if one is within that margin. Signs are counted likewise. A percentage is null where the mean size is within the margin. Agreement between methods doesn't show that they're right.", "quantities": [{"quantity": "the thermal resistivity that 1e20 defects per cm³ add at 300 K, in m K/kW", "methods_and_checks": ["Each value is from VASP's force constants in that method, our T-matrix for one defect, and phono3py's Boltzmann equation, with our own sum over the three lowest branches. HSE06 and PBEsol take part of their force constants from r²SCAN, so the three aren't independent. Scattering by free carriers is left out, and for dopants that give them the measured added resistivity is typically four times r²SCAN's. For other impurities r²SCAN's is typically off by a factor of 1.6, either way. Both missed our pass mark of 1.5. Defects nearly always lower the conductivity, so the tally of signs says little here."], "members": [{"member": "a charge of +1", "r²SCAN": 5.57, "HSE06": 5.52, "PBEsol": 5.58}, {"member": "a charge of 0", "note": "It's rough in every method, for a reason that its own record gives.", "r²SCAN": 12.4, "HSE06": 13.7, "PBEsol": 11.9}, {"member": "a charge of −1", "r²SCAN": 7.17, "HSE06": 7.29}], "agreement": {"all methods": {"on_each_member's_sign": {"agree": 3, "disagree": 0}, "on_each_pair's_order": {"agree": 3, "disagree": 0}}, "HSE06 against r²SCAN": {"on_each_member's_sign": {"agree": 3, "disagree": 0}, "on_each_pair's_order": {"agree": 3, "disagree": 0}, "mean_difference": 0.457, "mean_absolute_difference_as_percent_of_the_mean_size": 5.8, "mean_absolute_difference_in_changes_between_members_as_percent_of_their_mean_size": 19.8}, "PBEsol against r²SCAN": {"on_each_member's_sign": {"agree": 2, "disagree": 0}, "on_each_pair's_order": {"agree": 1, "disagree": 0}, "mean_difference": -0.245, "mean_absolute_difference_as_percent_of_the_mean_size": 2.8, "mean_absolute_difference_in_changes_between_members_as_percent_of_their_mean_size": 7.5}}}, {"quantity": "the fall in the conductivity, as a mean over directions, at 300 K with 1e20 defects per cm³, in per cent", "methods_and_checks": ["Each value is from VASP's force constants in that method, our T-matrix for one defect, and phono3py's Boltzmann equation, with our own sum over the three lowest branches. HSE06 and PBEsol take part of their force constants from r²SCAN, so the three aren't independent. Scattering by free carriers is left out, and for dopants that give them the measured added resistivity is typically four times r²SCAN's. For other impurities r²SCAN's is typically off by a factor of 1.6, either way. Both missed our pass mark of 1.5. Defects nearly always lower the conductivity, so the tally of signs says little here."], "members": [{"member": "a charge of +1", "r²SCAN": 89.0, "HSE06": 89.9, "PBEsol": 87.4}, {"member": "a charge of 0", "note": "It's rough in every method, for a reason that its own record gives.", "r²SCAN": 94.7, "HSE06": 95.7, "PBEsol": 93.7}, {"member": "a charge of −1", "r²SCAN": 91.2, "HSE06": 92.2}], "agreement": {"margin": 1.0, "all methods": {"on_each_member's_sign": {"agree": 3, "disagree": 0}, "on_each_pair's_order": {"agree": 3, "disagree": 0}}, "HSE06 against r²SCAN": {"on_each_member's_sign": {"agree": 3, "disagree": 0}, "on_each_pair's_order": {"agree": 3, "disagree": 0}, "mean_difference": 0.967, "mean_absolute_difference_as_percent_of_the_mean_size": 1.1, "mean_absolute_difference_in_changes_between_members_as_percent_of_their_mean_size": 1.8}, "PBEsol against r²SCAN": {"on_each_member's_sign": {"agree": 2, "disagree": 0}, "on_each_pair's_order": {"agree": 1, "disagree": 0}, "mean_difference": -1.3, "mean_absolute_difference_as_percent_of_the_mean_size": 1.4, "mean_absolute_difference_in_changes_between_members_as_percent_of_their_mean_size": 10.5}}}, {"quantity": "the guest's mean stiffness against being moved alone, as a change in per cent from that of the atom that it replaces", "methods_and_checks": ["Each value is from VASP's force constants in that method, our T-matrix for one defect, and phono3py's Boltzmann equation, with our own sum over the three lowest branches. HSE06 and PBEsol take part of their force constants from r²SCAN, so the three aren't independent. Scattering by free carriers is left out, and for dopants that give them the measured added resistivity is typically four times r²SCAN's. For other impurities r²SCAN's is typically off by a factor of 1.6, either way. Both missed our pass mark of 1.5."], "members": [{"member": "a charge of +1", "r²SCAN": 27.0, "HSE06": 18.0, "PBEsol": 25.0}, {"member": "a charge of 0", "note": "It's rough in every method, for a reason that its own record gives.", "r²SCAN": 19.0, "HSE06": 3.0, "PBEsol": 21.0}, {"member": "a charge of −1", "r²SCAN": -1.0, "HSE06": -6.0}], "agreement": {"margin": 2.0, "all methods": {"on_each_member's_sign": {"agree": 2, "disagree": 0, "too_close_to_tell": 1}, "on_each_pair's_order": {"agree": 3, "disagree": 0}}, "HSE06 against r²SCAN": {"on_each_member's_sign": {"agree": 2, "disagree": 0, "too_close_to_tell": 1}, "on_each_pair's_order": {"agree": 3, "disagree": 0}, "mean_difference": -10.0, "mean_absolute_difference_as_percent_of_the_mean_size": 63.8, "mean_absolute_difference_in_changes_between_members_as_percent_of_their_mean_size": 39.3}, "PBEsol against r²SCAN": {"on_each_member's_sign": {"agree": 2, "disagree": 0}, "on_each_pair's_order": {"agree": 1, "disagree": 0}, "mean_difference": 0.0, "mean_absolute_difference_as_percent_of_the_mean_size": 8.7, "mean_absolute_difference_in_changes_between_members_as_percent_of_their_mean_size": 50.0}}}]}